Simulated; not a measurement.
{"film": "amorphous SrTiO₃", "guest": "Al", "charge": "+3", "method": "Plane-wave PAW DFT in our DFT code, at Γ, in fixed periodic cells with one added atom of the guest. Many starts were proposed by a learned potential, and r²SCAN found every structure here, with a cutoff of 330 eV, coarse grids and a held total spin. Energies are single points at those structures, with a free spin and the program's search for lower electronic states, in r²SCAN, r²SCAN+rVV10 and PBEsol at 570 eV, and in HSE06 and DD-PBE0 at 510 eV. (The cutoffs are smooth, and the program's warnings quote their upper ends, 10% higher.) Another method may prefer another site, spin or path than r²SCAN's. DD-PBE0 is PBE0 with 1/ε∞ of exact exchange, here 0.26. A full shell with a wide gap was tested for a magnetic state only in r²SCAN. There is no spin–orbit coupling, and no thermal or zero-point term. A cell's highest filled and lowest empty Kohn–Sham levels are given where they lie at the guest, shifted for its images, which can put them outside the gap.", "cells": "The film is modelled by 6 periodic cells, with no surface, which were chosen from 8 for a low energy and a wide gap. First the learned potential PET-MAD-S 1.6 quenched them from the melt at a median rate of about 60 K/ps, with springs to keep hot anions from pairing. r²SCAN, in an earlier build of our DFT code, then aged each by keeping whichever of over 100 local disturbances lowered it, and r²SCAN+rVV10 relaxed it to zero stress. This record uses 2 of them.", "check_against_measurements": "This film and charge haven't been checked. In the method's main check, which it missed, singly charged ions' barriers in SiO₂ and As₂Se₃ were about a quarter too low. Six looser comparisons were from 56% too low to 31% too high, and four disputed or doubtful measurements were missed by factors of 2 to 9.", "known_errors": "Cells' barriers scatter by a median 21% of their mean. A missed chain leaves a barrier too high, and a missed site too low. Searched twice as hard from another seed, 11 barriers under 2.8 eV moved by a mean of 7% (37% at worst). Higher ones are usually too high: 11 moved by a mean of 12% (39% at worst), mostly downwards. The RPA, at r²SCAN's structures, differed from 113 full shells' barriers by a mean of 4%, and VASP's r²SCAN from 14 barriers by 1%. In cells four times as large, 9 barriers at charge +1 moved by a mean of 1.4%, and 3 other saddles weren't found again. Real films have rarer and deeper traps, and other defects, than a few small cells do.", "film_alone": {"atoms_in_a_cell": {"O": 63, "Sr": 21, "Ti": 21}, "density_g_per_cm3": 4.22, "r²SCAN_permittivity_at_Γ_as_a_median_of_three_cells": {"static": 15.32, "optical": 3.8}, "gap_at_Γ_eV": {"r²SCAN": 3.57, "r²SCAN+rVV10": 3.56, "PBEsol": 3.17, "HSE06": 4.8, "DD-PBE0": 5.67}}, "definitions": "A cell's barrier is the highest top on the lowest chain of hops found that takes the guest from its lowest site to a site at least 10 Å away, and counts from the lowest site. The search, in r²SCAN, pulled the guest from the low sites in many directions, ran elastic bands between some of them, converged the saddles that mattered, and relaxed to both sides of each. The other methods were run only at the first site and r²SCAN's one or two highest tops, so they can miss their own highest. It's that atom's own barrier, with no field and no other defect. The charge is the whole cell's, and the barrier has no correction for its images. The film's strain energy is that of its atoms as they stand, with the guest taken away, over the untouched film. Its lasting change compares the last site with the first, each emptied and relaxed. Two of the film's atoms count as bonded up to 0.33 Å over their covalent radii's sum, unless both are Si, Ge, B or P and they share two or more N, O or C neighbours. A bond is listed as broken or made only if their distance also changes by over 0.5 Å, and a metal's contacts with metals, Si or Ge aren't listed.", "this_charge's_mean_energy_over_the_stablest_at_mid-gap_eV": {"r²SCAN": 0.0, "HSE06": 0.0}, "mean_barrier_eV": {"r²SCAN": 2.8, "r²SCAN+rVV10": 2.8, "PBEsol": 2.59, "HSE06": 2.8, "DD-PBE0": 2.81}, "methods_spread_percent_of_r²SCAN's": 8, "methods_agree_on_the_cells'_order": true, "rates": {"about": "log₁₀ of the rate a second of such a move, from each method's mean barrier, with an assumed prefactor of 10¹³ a second, no field, and the film and the charge unchanged. An error of 0.2 eV is 1.5 powers of ten at 400 °C.", "100 °C": {"r²SCAN": -24.8, "r²SCAN+rVV10": -24.8, "PBEsol": -22.0, "HSE06": -24.8, "DD-PBE0": -25.0, "r²SCAN's_slowest_and_fastest_cells": [-32.3, -17.4]}, "400 °C": {"r²SCAN": -8.0, "r²SCAN+rVV10": -8.0, "PBEsol": -6.4, "HSE06": -8.0, "DD-PBE0": -8.0, "r²SCAN's_slowest_and_fastest_cells": [-12.1, -3.9]}}, "by_cell": {"cell 1": {"search": "8 paths that a learned potential proposed, 387 pulls and 11 bands met 300 sites and 53 converged saddles, in 19,933 force calls, of which the last 9,701 gained little or nothing.", "barrier_eV": {"r²SCAN": 3.35, "r²SCAN+rVV10": 3.36, "PBEsol": 3.12, "HSE06": 3.39, "DD-PBE0": 3.42, "RPA on r²SCAN's orbitals, at Γ only, with a screening cutoff of 400 eV": 3.43}, "r²SCAN": {"lowest_site": {"film's_bonds_changed": {"broken": {"Sr–O": 1}, "made": {"Sr–O": 1}}, "neighbours_Å": "O 1.75, O 1.76, O 1.79, O 1.80", "guest's_Bader_charge_e": 2.55, "cell's_moment_μB": 0, "film's_strain_energy_eV": 6.17, "atoms_within_3.6_Å_of_the_guest_xyz": "O 1.17 -0.77 1.06; O 0.44 1.38 -0.99; O -1.14 0.32 1.34; O -0.57 -1.20 -1.22; Ti 0.15 -0.50 2.71; Ti -2.07 -0.46 -2.13; Sr -1.88 2.35 0.22; Sr 1.07 -0.42 -3.03; Sr 1.59 -2.86 -0.21; O -3.06 0.57 -1.06; Ti 2.10 2.59 -0.69; O 1.71 2.90 0.99"}, "highest_top": {"distance_from_the_lowest_site_Å": 5.1, "film's_bonds_changed_since_then": {"broken": {"Sr–O": 9}, "made": {"Sr–O": 7, "Ti–O": 1}}, "neighbours_Å": "O 1.74, O 1.75, O 1.76, O 1.86", "guest's_Bader_charge_e": 2.55, "cell's_moment_μB": 0, "film's_strain_energy_eV": 7.57, "atoms_within_3.6_Å_of_the_guest_xyz": "O 1.24 0.11 -1.21; O -0.31 -0.76 1.55; O -0.58 1.66 0.07; O -0.98 -1.32 -0.87; Ti -0.64 -2.66 0.64; Sr -2.56 0.78 1.25; O 1.18 -2.69 -0.40; Ti 1.38 -1.72 -1.98; Sr -0.60 1.56 -2.48; O 2.38 -0.67 1.85; Sr 3.14 0.86 0.11; O -2.84 0.34 -1.78; Ti 1.15 -1.57 2.77; Ti -2.58 -1.38 -2.07; Ti -0.56 3.54 -0.12"}, "hops": [{"top_eV": 2.03, "neighbours_at_the_top_Å": "O 1.69, O 1.70, O 1.77", "next_site_eV": 0.34, "neighbours_there_Å": "O 1.76, O 1.76, O 1.76, O 1.78", "guest_moves_Å": 2.0, "film's_largest_move_Å": 1.3, "lesser_sites_passed": 1}, {"top_eV": 3.26, "neighbours_at_the_top_Å": "O 1.69, O 1.71, O 1.76", "next_site_eV": 1.49, "neighbours_there_Å": "O 1.84, O 1.86, O 1.90, O 1.93, O 1.93", "guest_moves_Å": 3.4, "film's_largest_move_Å": 3.0, "lesser_sites_passed": 4}, {"top_eV": 3.35, "neighbours_at_the_top_Å": "O 1.74, O 1.75, O 1.76, O 1.86", "next_site_eV": 1.13, "neighbours_there_Å": "O 1.76, O 1.78, O 1.81, O 1.95, O 1.98", "guest_moves_Å": 2.8, "film's_largest_move_Å": 3.0, "lesser_sites_passed": 3}, {"top_eV": 2.52, "neighbours_at_the_top_Å": "O 1.75, O 1.78, O 1.82, O 1.82", "next_site_eV": 1.02, "neighbours_there_Å": "O 1.72, O 1.79, O 1.80, O 1.83", "guest_moves_Å": 3.2, "film's_largest_move_Å": 1.9, "lesser_sites_passed": 8}, {"top_eV": 2.36, "neighbours_at_the_top_Å": "O 1.69, O 1.73, O 1.78", "next_site_eV": 0.88, "neighbours_there_Å": "O 1.73, O 1.79, O 1.81, O 1.83, Sr 2.80", "guest_moves_Å": 1.6, "film's_largest_move_Å": 1.9}, {"top_eV": 2.64, "neighbours_at_the_top_Å": "O 1.68, O 1.73, O 1.76, O 2.42", "next_site_eV": 1.51, "neighbours_there_Å": "O 1.71, O 1.76, O 1.79, O 1.82", "guest_moves_Å": 3.4, "film's_largest_move_Å": 3.1, "lesser_sites_passed": 6}], "film's_bonds_changed_at_the_end": {"broken": {"Sr–O": 26, "Ti–O": 8}, "made": {"Sr–O": 18, "Ti–O": 8}}, "lasting_change_in_the_film_eV": 2.92}}, "cell 2": {"search": "7 paths that a learned potential proposed, 311 pulls and 10 bands met 168 sites and 38 converged saddles, in 11,300 force calls, of which the last 3,535 gained little or nothing.", "barrier_eV": {"r²SCAN": 2.25, "r²SCAN+rVV10": 2.25, "PBEsol": 2.06, "HSE06": 2.21, "DD-PBE0": 2.21}, "r²SCAN": {"lowest_site": {"film's_bonds_changed": {"broken": {"Sr–O": 1}}, "neighbours_Å": "O 1.81, O 1.82, O 1.83, O 1.85, O 2.00", "guest's_Bader_charge_e": 2.57, "cell's_moment_μB": 0, "film's_strain_energy_eV": 5.66, "atoms_within_3.6_Å_of_the_guest_xyz": "O 1.33 -0.39 1.17; O -1.35 -0.95 0.77; O 0.38 1.12 -1.40; O 0.35 -1.38 -1.17; O -0.64 1.32 1.37; Ti -0.06 -0.69 2.54; Ti 0.87 -0.32 -2.61; Ti -2.48 0.56 1.48; Sr -0.58 3.26 -0.12; O -3.06 1.43 -0.06; Sr 3.48 -0.01 -0.24"}, "highest_top": {"distance_from_the_lowest_site_Å": 5.9, "film's_bonds_changed_since_then": {"broken": {"Sr–O": 5, "Ti–O": 1}, "made": {"Sr–O": 5}}, "neighbours_Å": "O 1.68, O 1.71, O 1.71", "guest's_Bader_charge_e": 2.52, "cell's_moment_μB": 0, "film's_strain_energy_eV": 7.13, "atoms_within_3.6_Å_of_the_guest_xyz": "O 1.44 0.82 -0.30; O -0.28 -0.89 1.43; O -1.10 0.08 -1.31; O -2.05 1.65 0.68; O 0.72 -2.66 -0.73; Sr -2.63 -0.83 1.10; Sr 2.21 -0.99 -1.81; Ti -2.22 1.75 -1.23; Sr 1.69 1.78 2.04; Ti 0.04 -0.86 3.33; O -0.95 2.98 -1.47; Ti -1.09 0.02 -3.31; O 0.84 0.23 -3.42"}, "hops": [{"top_eV": 2.18, "neighbours_at_the_top_Å": "O 1.69, O 1.71, O 1.74", "next_site_eV": 0.97, "neighbours_there_Å": "O 1.74, O 1.79, O 1.79, O 1.83", "guest_moves_Å": 2.9, "film's_largest_move_Å": 1.0, "lesser_sites_passed": 3}, {"top_eV": 1.85, "neighbours_at_the_top_Å": "O 1.72, O 1.77, O 1.83, O 1.99", "next_site_eV": 1.27, "neighbours_there_Å": "O 1.68, O 1.76, O 1.78, O 1.81", "guest_moves_Å": 2.2, "film's_largest_move_Å": 1.1, "lesser_sites_passed": 2}, {"top_eV": 2.02, "neighbours_at_the_top_Å": "O 1.70, O 1.77, O 1.81, O 1.83", "next_site_eV": 1.4, "neighbours_there_Å": "O 1.72, O 1.77, O 1.77, O 1.81", "guest_moves_Å": 1.0, "film's_largest_move_Å": 1.6}, {"top_eV": 2.25, "neighbours_at_the_top_Å": "O 1.68, O 1.71, O 1.71", "next_site_eV": 1.49, "neighbours_there_Å": "O 1.71, O 1.77, O 1.79, O 1.85", "guest_moves_Å": 1.6, "film's_largest_move_Å": 1.1}, {"top_eV": 2.08, "neighbours_at_the_top_Å": "O 1.77, O 1.78, O 1.81, O 1.81, O 2.44", "next_site_eV": 0.8, "neighbours_there_Å": "O 1.75, O 1.76, O 1.77, O 1.83", "guest_moves_Å": 2.7, "film's_largest_move_Å": 1.6, "lesser_sites_passed": 2}, {"top_eV": 1.98, "neighbours_at_the_top_Å": "O 1.71, O 1.71, O 1.72", "next_site_eV": 1.87, "neighbours_there_Å": "O 1.75, O 1.80, O 1.83, O 1.98, O 2.03", "guest_moves_Å": 1.4, "film's_largest_move_Å": 0.8, "lesser_sites_passed": 1}], "film's_bonds_changed_at_the_end": {"broken": {"Sr–O": 14, "Ti–O": 8}, "made": {"Sr–O": 12, "Ti–O": 5}}, "lasting_change_in_the_film_eV": 2.17}}}, "doubts": ["Some of these results are doubtful; see the notes after them."], "notes_on_the_results": {"doubts": ["In cell 1 the guest leaves the film damaged, so a lower way probably exists, which may be a collective one.", "In the single step over the highest top in cell 1, one of the film's atoms moves 1.5 Å, and the guest only 0.4 Å. That may be what frees the guest, or a lower chain may avoid it.", "In cell 2 the guest leaves the film damaged, so a lower way probably exists, which may be a collective one."]}, "run_times": ["further relaxations at one charge, in r²SCAN at the searches' cutoff, in our DFT code, 2 runs (106 atoms): 1,314 to 1,791 s each on 8 vCPUs (AMD EPYC).", "a stretch of the search for hops, in r²SCAN at the searches' cutoff, in our DFT code, 9 runs (106 atoms): 4 to 8,829 s each on 8 vCPUs (AMD EPYC, Intel Xeon).", "searches for saddles and their ends with a learned potential, and not DFT, 4 runs (106 atoms): 425 to 843 s each on one shared H100.", "saddles from proposed paths, in r²SCAN at the searches' cutoff, in our DFT code, 2 runs (106 atoms): 3,652 to 5,628 s each on 8 vCPUs (AMD EPYC).", "a stretch of the search for hops, in r²SCAN at the searches' cutoff, in our DFT code (106 atoms): 2,870 s on 16 vCPUs (Intel Xeon).", "a stretch of the search for hops, in r²SCAN at the searches' cutoff, in our DFT code (106 atoms): 1,024 s on one H100.", "single points in r²SCAN, with the search for lower states, in our DFT code, 8 runs (105 to 106 atoms): 102 to 1,259 s each on 8 vCPUs (AMD EPYC, Intel Xeon).", "single points in r²SCAN, then r²SCAN+rVV10, then PBEsol, with the search for lower states, in our DFT code, 6 runs (106 atoms): 123 to 362 s each on 8 vCPUs (AMD EPYC, Intel Xeon).", "single points in HSE06, then DD-PBE0, with the search for lower states, in our DFT code, 3 runs (106 atoms): 241 to 1,160 s each on 16 vCPUs (AMD EPYC, Intel Xeon).", "single points in HSE06, then DD-PBE0, with the search for lower states, in our DFT code, 2 runs (106 atoms): 20 s each on one H100.", "relaxations of the film with the guest taken out, in r²SCAN at the searches' cutoff, in our DFT code, 2 runs (105 atoms): 231 to 307 s each on 4 vCPUs (AMD EPYC, AMD EPYC 9755).", "single point with r²SCAN, then the RPA, in our DFT code, 3 runs (106 atoms): 48 to 66 s each on one H100.", "single points in HSE06, then DD-PBE0, with the search for lower states, in our DFT code (106 atoms): 19 s on one H200."]}